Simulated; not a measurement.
{"formula": "Li2BaAs2", "space_group": "I4/mmm", "property": "relaxed structure and formation energy", "method": {"name": "r²SCAN", "program": "dft", "known_error": "On compounds other than oxides and halides in our tests, it missed measured formation enthalpies by 0.06 eV per atom and volumes by 1.6% on average. Its competing phases and elements may have used any of our builds. Put on one zero, their energies agreed within 0.13 meV per atom in nine of ten, but about one magnetic run in fifty ended in another state."}, "notes": ["A learned potential took the relaxation's first steps, and DFT finished it. No distortion of lower symmetry was looked for, except any that an order of spins or orbitals brings, so the crystal may be unstable against one.", "The hull is built from a list of measured and predicted phases of these elements, in the same method. Most of those were relaxed by a learned potential and then loosely by DFT, which in a few left the potential's cell as it was.", "The formation energy is relative to bcc Li, bcc Ba and black As (not its usual form).", "Our list of phases has no other structure of this formula, so none was compared."], "caution": "Some of these results are doubtful; see the notes after them.", "structure": {"cell": {"a": 4.547, "c": 10.667}, "sites": [["Li", "4d", 0, 0.5, 0.25], ["Ba", "2a", 0, 0, 0], ["As", "4e", 0, 0, 0.3815]], "relaxed_in": "r²SCAN", "before_relaxation": {"source": "a calculated one from the Open Quantum Materials Database", "space_group": "I4/mmm", "cell": {"a": 4.529, "c": 10.709}, "sites": [["Li", "4d", 0, 0.5, 0.25], ["Ba", "2a", 0, 0, 0], ["As", "4e", 0, 0, 0.38]]}}, "values": {"formation_energy_eV_per_atom": -1.029, "energy_above_hull_meV_per_atom": 0, "cohesive_energy_eV_per_atom": 3.22, "band_gap_eV": 0.36, "gap_is_direct": false, "least_direct_gap_eV": 0.84, "density_g_per_cm3": 4.53, "volume_Å3_per_atom": 22.05, "magnetic_order": "none", "dimensions_of_bonding": 3, "is_polar": false, "nearest_neighbours_Å": {"As–As": 2.53, "Li–As": 2.67, "Ba–As": 3.45}, "neighbours": {"Li": "4 As at 2.67 Å [LiAs₄ tetrahedron, angles 106 to 117°]", "Ba": "8 As at 3.45 Å [2 more As at 4.07 Å]", "As": "1 As at 2.53 Å, 4 Li at 2.67 Å and 4 Ba at 3.45 Å"}, "shortest_distances_of_other_pairs_Å": {"Li–Li": 3.22, "Li–Ba": 3.5}, "lowest_mixture_of_other_formulas": [{"formula": "Li3As", "space_group": "P6_3/mmc", "share_of_atoms": 0.533, "formation_energy_eV_per_atom": -0.823, "structure_is_from": "the Materials Project"}, {"formula": "Ba3As4", "space_group": "Fdd2", "share_of_atoms": 0.467, "formation_energy_eV_per_atom": -1.203, "structure_is_by_analogy": true}], "energy_above_that_mixture_meV_per_atom": -29}, "notes_on_the_results": {"notes": ["With a gap as narrow as this crystal's, r²SCAN can put the wrong valley lowest, as it does in Ge.", "Through its 4 As, Li shares edges with 4 Li and 4 Ba, and corners with 4 Li (Li–As–Li 117°) and 8 Ba. Through its 8 As, Ba shares faces with 4 Ba, edges with 8 Li and 4 Ba, and corners with 16 Li.", "The relaxed crystal is itself among the listed phases, one from OQMD.", "No moments survive from a start with parallel spins.", "The band gap is indirect, from a point near k = (0.24, 0, 1) to the zone-boundary point k = (0.5, 0.5, 0.5). The least direct gap lies at the zone-boundary point k = (0, 0, 1). Here k is in the reciprocal axes of the conventional cell.", "In r²SCAN, a gap as narrow as this crystal's is often half the real one, or less."]}, "run_times": {"relaxation_and_ground_state": ["The learned potential PET-MAD, first guess at the structure, which DFT may not use (5 atoms): 13 s on 4 vCPUs (AMD EPYC).", "r²SCAN single point, 2 runs (5 atoms): 8 s (400 k-points) and 9 s (75 k-points, spin-polarised) on 4 vCPUs (Intel Xeon).", "r²SCAN relaxation (5 atoms, 200 k-points, 6 steps): 11 s on 4 vCPUs (Intel Xeon).", "r²SCAN single point with band energies, 2 runs (5 atoms, 200 k-points): 6 s (bands at 25 k-points) and 8 s (bands at 128 k-points) on 4 vCPUs (Intel Xeon).", "Together these used 3.7 vCPU-minutes."]}}